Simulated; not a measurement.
{"formula": "Cs3Na3CdBr8", "space_group": "R-3m", "property": "refractive index and optical absorption", "method": {"name": "r²SCAN+rVV10 by independent particles, moved to HSE06's gap, without excitons, local fields, phonons or spin–orbit coupling", "program": "dft", "known_error": "In our tests on 54 crystals with direct gaps over 1.2 eV, it missed the refractive index measured below the gap by 3% on average, while Abbe numbers were about a quarter too high, and absorption near the edge was often only half the measured."}, "notes": ["The onsets rest on HSE06's gap, which is too narrow in such halides, and leave out excitons, which lower a real edge and so take back part of that error. In our tests on five, that gap lay from 1.5 eV under the measured edge of absorption to 0.3 above it.", "The remaining notes are on the crystal's structure and ground state.", "The gap of a halide in r²SCAN+rVV10 is typically 25 to 35% too narrow, by our tests."], "caution": "Some of these results are doubtful; see the notes after them.", "structure": {"cell": {"a": 8.658, "c": 24.654}, "sites": [["Cs", "9d", 0.5, 0, 0.5], ["Na", "9e", 0.5, 0, 0], ["Cd", "3a", 0, 0, 0], ["Br", "6c", 0, 0, 0.2681], ["Br", "18h", 0.1574, 0.8426, 0.0625]], "relaxed_in": "r²SCAN+rVV10", "starting_structure": "a calculated one from the Alexandria database"}, "values": {"refractive_index_at_long_wavelengths": 1.7, "electronic_permittivity": 2.88, "refractive_index_at_589_nm": 1.73, "refractive_index_at_589_nm_by_polarisation": {"across c": 1.72, "along c": 1.74}, "birefringence_at_long_wavelengths": 0.016, "birefringence_at_589_nm": 0.018, "abbe_number": 32, "onset_of_direct_absorption_at_1_per_μm_eV": 4.57, "onset_above_band_gap_eV": 0.09, "onset_of_direct_absorption_at_10_per_μm_eV": 5.4, "direct_absorption_at_589_nm_per_μm": 0, "efficiency_of_an_ideal_solar_cell_0.5_μm_thick_by_direct_absorption_percent": 0.0}, "ground_state": {"method": "r²SCAN+rVV10", "program": "dft", "energy_above_hull_meV_per_atom": 63, "magnetic_order": "none"}, "notes_on_the_results": {"notes": ["Every transition is moved up by 0.68 eV, which makes the least direct gap 4.53 eV, as in HSE06. The band gap in HSE06 is 4.48 eV, and without phonons nothing is absorbed between the two.", "The transition across r²SCAN+rVV10's least direct gap, at Γ, is allowed: its Kane energy 2|p|²/m is 1.87 eV, as a mean over polarisations (2.8 across c and 0.00 along c). That is summed over the 4 transitions within about 0.03 eV of the lowest. Another strong transition lies only 0.05 eV higher, and isn't counted.", "The polarisations' onsets lie close together: their spread, from where one reaches 1 per μm to where all do, is 0.04 eV.", "Up to 12 eV, the mean ε₂, smoothed by 0.1 eV, has peaks of 2.1 at 6.9 eV, 3.7 at 8.0 eV and 4.6 at 9.9 eV.", "Spin–orbit coupling, which is left out, narrows the band gap by 0.09 eV, and may move the onsets by as much."]}, "run_times": {"this_property": ["HSE06 single point with band energies (15 atoms, 16 k-points, bands at 2 k-points): 30 s on 16 vCPUs (Intel Xeon).", "r²SCAN+rVV10 single point with independent-particle optics (15 atoms, 50 k-points, 156 bands, k·p interpolation between the k-points): 76 s on 4 vCPUs (Intel Xeon).", "r²SCAN+rVV10 single point with independent-particle optics (15 atoms, 50 k-points, 1 k-point for the optics, 43 empty bands): 54 s on 4 vCPUs (Intel Xeon).", "Together these used 17 vCPU-minutes."]}}